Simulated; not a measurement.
{"formula": "KIrZnH6", "space_group": "P312", "property": "effective masses", "method": {"name": "r²SCAN without spin–orbit coupling or phonons, as the bare bands' conductivity masses, averaged over each edge's carriers at 300 K", "program": "The DFT code and BoltzTraP2 26.3.1", "known_error": "We have no test on the edges of a gap that may lie between d levels, whose masses depend strongly on the functional."}, "notes": ["A carrier's mass is the harmonic mean over directions.", "The distance to the next band is the least at one k-point, among the states within 0.1 eV of the edge.", "Spin–orbit coupling on its heavy atoms can change the masses markedly.", "Coordinates of k are in the reciprocal axes of the conventional cell.", "The remaining notes are on the crystal's structure and ground state.", "The gap in r²SCAN is typically 20 to 30% too narrow, by our tests.", "With spin–orbit coupling a gap in r²SCAN is usually too narrow, so it needn't be nearer the real one than the gap without."], "structure": {"cell": {"a": 4.606, "c": 5.842}, "sites": [["K", "1a", 0, 0, 0], ["Ir", "1d", "1/3", "2/3", 0.5], ["Zn", "1f", "2/3", "1/3", 0.5], ["H", "6l", 0.0491, 0.3747, 0.3291]], "relaxed_in": "r²SCAN", "starting_structure": "a calculated one from the Alexandria database"}, "values": {"electron_mass_mₑ": 0.85, "electron_masses_by_direction_mₑ": {"in the ab plane": 0.8, "along c": 0.95}, "electron_density_of_states_mass_mₑ": 1.3, "effective_density_of_conduction_states_at_300_K_per_cm3": 3.9e+19, "conduction_bottom_at": "near k = (0.33, 0.33, 0.43)", "distance_to_the_next_conduction_band_eV": 1.81, "hole_mass_mₑ": 1.4, "hole_masses_by_direction_mₑ": {"in the ab plane": 1.1, "along c": 3.9}, "hole_density_of_states_mass_mₑ": 2.2, "effective_density_of_valence_states_at_300_K_per_cm3": 8e+19, "valence_top_at": "near k = (0, 0, 0.32)", "distance_to_the_next_valence_band_eV": 0.0}, "ground_state": {"method": "r²SCAN", "program": "dft", "energy_above_hull_meV_per_atom": 0, "magnetic_order": "none"}, "run_times": {"this_property": ["r²SCAN single point with band energies, 3 runs (9 atoms, 81 k-points): from 6 s (bands at 69 k-points) to 16 s (bands at 216 k-points) on 4 vCPUs (AMD EPYC), summing to 32 s.", "r²SCAN single point with band energies, 2 runs (9 atoms, 81 k-points, bands at 320 k-points): 6 to 8 s each on 16 vCPUs (AMD EPYC).", "BoltzTraP2, band interpolation and Boltzmann transport (9 atoms, 3 bands, 443 irreducible k-points): 7 s on 4 vCPUs (AMD EPYC).", "Together these used 6.3 vCPU-minutes."]}}